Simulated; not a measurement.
{"formula": "Na2IrO3", "space_group": "C2/m", "property": "the electronic and static permittivities, Born charges and optical vibrations at Γ", "method": {"name": "the dielectric response, starting from the crystal as relaxed in r²SCAN0", "program": "our DFT code", "as_run": ["A magnet's response isn't set up here in r²SCAN0, and r²SCAN gave no gap of 0.3 eV or more, so the crystal was relaxed again in PBEsol+U, with a U of 2.5 eV on Ir. Its cell is then 2.5% larger."], "in_general": "Perturbation theory gives the electronic permittivity and, except in most magnets, the Born charges. Where it can't take the ground state's functional, another stands in. Harmonic vibrations give the ions' part. Against measurements, r²SCAN's electronic permittivity was typically 5% off (HSE06's 2%), at worst 31% high or 66% low, and the top frequency 3%. Across 120 crystals, r²SCAN's static permittivity was typically 4% off below 20, and 21% above. Our DFT code gives the electrons' response and force constants. A repeat uses VASP. Our own scripts take slopes where runs give only forces or Berry phases, impose symmetry and sum rules, find the modes, and apply Gonze and Lee's formulas.", "caveats": ["Those differ slightly, which adds to the error of any difference between the runs, and can by itself fail a check."]}, "structure": {"cell": {"a": 5.453, "b": 9.227, "c": 5.532, "beta": 109.25}, "sites": [["Na", "2a", 0, 0, 0], ["Na", "2d", 0, 0.5, 0.5], ["Na", "4g", 0, 0.3422, 0], ["Ir", "4h", 0, 0.1697, 0.5], ["O", "4i", 0.2086, 0, 0.7075], ["O", "8j", 0.2535, 0.1858, 0.2939]], "relaxed_in": "r²SCAN0", "starting_structure": "a calculated one from the Materials Project"}, "values": {"electronic_permittivity": null, "static_permittivity": null, "refractive_index": null, "birefringence": null, "lowest_optical_vibration_at_Γ_in_cm⁻¹": null, "highest_vibration_at_Γ_without_the_longitudinal_shift_in_cm⁻¹": null, "highest_vibration_at_Γ_with_the_longitudinal_shift_in_cm⁻¹": null}, "notes_on_the_results": {"notes": ["Permittivity: no result. A magnet's response isn't set up here in r²SCAN0, and r²SCAN gave no gap of 0.3 eV or more, so the crystal was relaxed again in PBEsol+U, with a U of 2.5 eV on Ir. Its cell is then 2.5% larger. In PBEsol+U the crystal has no gap, so it screens a steady field completely."]}, "run_times": {"this_calculation": ["Our DFT code, r²SCAN single point (12 atoms, 84 k-points, spin-polarised): 8 s on 4 vCPUs (AMD EPYC).", "Our DFT code, r²SCAN single point (12 atoms, 9×9×9 k-mesh, spin-polarised): 10 s on 16 vCPUs (AMD EPYC).", "Our DFT code, r²SCAN relaxation (12 atoms, 288 k-points, spin-polarised, 9 steps): 15 s on 16 vCPUs (AMD EPYC).", "Our DFT code, PBEsol+U single point, 9 runs (12 atoms, spin-polarised): from 5 s (32 k-points, light settings) to 12 s (84 k-points) on 4 vCPUs (AMD EPYC), summing to 63 s.", "Our DFT code, PBEsol+U single point (12 atoms, 9×9×9 k-mesh, spin-polarised): 9 s on 16 vCPUs (AMD EPYC).", "Our DFT code, PBEsol+U search for the lowest filling of the orbitals, 2 runs (12 atoms, 3×3×3 k-mesh, spin-polarised, light settings): 4 to 16 s each on 4 vCPUs (AMD EPYC).", "Our DFT code, PBEsol+U single point (12 atoms, 84 k-points, spin-polarised): 15 s on 4 vCPUs (AMD EPYC).", "Our DFT code, PBEsol+U relaxation (12 atoms, 288 k-points, spin-polarised, 9 steps): 11 s on 16 vCPUs (AMD EPYC).", "Our DFT code, PBEsol+U single point with band energies, 4 runs (12 atoms, 9×9×9 k-mesh, spin-polarised): from 8 s (bands at 13 k-points) to 22 s (bands at 38 k-points) on 16 vCPUs (AMD EPYC), summing to 61 s.", "Together these used 35 vCPU-minutes."]}}